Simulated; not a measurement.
{"formula": "BaAg2CrSe4", "space_group": "I222", "property": "magnetocrystalline anisotropy and orbital moments", "method": {"name": "r²SCAN with spin–orbit coupling, in the projected form, by second variation, summed by tetrahedra", "program": "dft", "known_error": "On 20 ferromagnetic metals in our tests, given their measured structures and orders, it had the measured easy direction for 16 and the anisotropy constant within a factor of two for 10, but another order can reverse its sign. r²SCAN has no unique form for spins that can tilt. On 60 random magnets with small cells, in the DFT code but with smearing, older PAW data and coarser k-meshes, the spin–orbit part in its multicollinear form, which we trust less, differed from the projected form's by a median of 21%, and had the other sign for 6. In the projected form, second variation came within 10% of self-consistent runs for 56 of the 58 of those that had both."}, "notes": ["The anisotropy is for 0 K, and includes the dipolar energy. We haven't tested the orbital moments against measurements.", "The remaining notes are on the crystal's structure and ground state.", "Without a U, r²SCAN+rVV10 can turn an insulating sulfide or selenide with moments into a metal, as r²SCAN did GaV₄S₈ in our tests, though most such metals had no gap in HSE06 either.", "r²SCAN+rVV10 can give a metal moments that are too large, or that the real one lacks, and can choose the wrong order."], "structure": {"cell": {"a": 6.793, "b": 7.345, "c": 8.27}, "sites": [["Ag", "4i", 0, 0, 0.3236], ["Ba", "2b", 0.5, 0, 0], ["Cr", "2d", 0, 0.5, 0], ["Se", "8k", 0.1865, 0.3054, 0.1619]], "relaxed_in": "r²SCAN+rVV10", "starting_structure": "a calculated one from the Open Quantum Materials Database"}, "values": {"anisotropy_constant_MJ_per_m3": 0.13, "anisotropy_energy_meV_per_magnetic_atom": 0.17, "easy_axis": "c", "hard_axis": "a", "direction_is_clear_of_the_k_point_error": true, "spin_magnetisation_T": 0.11, "orbital_moments_μB": {"spins along c": {"Ag": 0.006, "Cr": -0.014, "Se": 0.003}, "spins along b": {"Ag": 0.003, "Cr": -0.01, "Se": 0.004}}}, "ground_state": {"method": "r²SCAN+rVV10", "program": "dft", "energy_above_hull_meV_per_atom": 103, "magnetic_order": "ferromagnetic"}, "notes_on_the_results": {"notes": ["Spin–orbit coupling is added to the collinear state by second variation. In r²SCAN the spin moments within atomic spheres are Cr 2.22, Se −0.07 μB.", "The easiest direction is c. Spins along b cost 0.168 meV per magnetic atom more, and along a, the hardest, 0.230. The barrier between the first two is K = 0.130 MJ/m³, to within about 0.017 from the k-points and how they are summed.", "In meV per magnetic atom, the energy along b less that along c is made of +0.181 from spin–orbit coupling in second variation with smearing, −0.014 from removing the smearing and +0.001 from the dipolar fields between the atoms (without a sample's shape). Half the change in each element's spin–orbit energy is Ag +0.072, Ba −0.007, Cr +0.070, Se +0.046. That splits what two elements cause together equally between them, and would add up to the first part if second order were exact.", "Orbital moments are means over a site's atoms, projected on orthogonalised (Löwdin) atomic orbitals, in second variation, and positive where parallel to the atom's spin.", "The anisotropy field 2|K|/M would be 2.86 T and the hardness 3.53, but no field, magnetic hardness or energy product is given as a value where μ₀M is under 0.2 T.", "The dipolar part is summed over the spin density of the run without spin–orbit coupling. It leaves out each atom's field on itself, taking an atom to be all the points that lie nearest to it. With touching spheres as the atoms, it would be +0.002 meV per magnetic atom, in place of +0.001.", "In its projected form, r²SCAN sees the spin density only along the direction that is being tested, so a tilt of the spins away from that direction has no exchange field.", "The finest k-mesh has 1,728 points. The directions' energies are summed on it by tetrahedra, which have no smearing but converge more slowly with the k-mesh. The density, the spin and orbital moments and the elements' shares have a Gaussian smearing of 0.1 eV. The PAW data and the cutoff, of 528 eV, are the defaults of the DFT code."]}, "run_times": {"this_property": ["r²SCAN single point (8 atoms, 6×6×6 k-mesh, spin-polarised): 86 s on 4 vCPUs (Intel Xeon).", "NumPy and SciPy, dipolar sum over the spin density: 11 s on 4 vCPUs (Intel Xeon).", "r²SCAN single point with force-theorem magnetic anisotropy, continued from the converged state (8 atoms, 6×6×6 k-mesh, 12×12×12 k-mesh for the non-self-consistent bands, spin-polarised): 16 min on 4 vCPUs (Intel Xeon).", "Together these used 71 vCPU-minutes."]}}